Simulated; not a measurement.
{"formula": "HoNiBi", "space_group": "F-43m", "property": "band gap", "method": {"name": "HSE06, without phonons or spin–orbit coupling", "program": "our DFT code", "known_error": "We have no test on a narrow gap among heavy atoms with 4f electrons in the core, and in our tests on 56 compounds of Tl, Pb or Bi, HSE06 without spin–orbit coupling missed the measured gap by 0.5 eV on average, and was usually too wide."}, "notes": ["Spin–orbit coupling, which is left out, may narrow or close this gap.", "In our tests on 266 insulators with bismuth, it took 0.45 eV off the gap in the median, and up to 1.7.", "Real 4f levels can lie within the gap, and absorb light below it.", "The remaining notes are on the crystal's structure and ground state.", "Ho is calculated as trivalent, with its 4f electrons held in the core, so their moment and levels are left out. Its PAW file is pslibrary's, regenerated with an added f projector that was set by agreement with VASP.", "The ground state's band edges weren't searched for again with spin–orbit coupling, so its gap with that may be too wide. The ground state's two gaps alone don't show whether spin–orbit coupling has inverted the bands.", "The ground state's values with spin–orbit coupling are our DFT code's without it, plus the changes that VASP finds in r²SCAN, since our DFT code can't add it with our PAW files that hold 4f electrons in the core."], "values": {"band_gap_eV": 0.29, "gap_type": "indirect", "valence_top_at": "Γ", "conduction_bottom_at": "X", "least_direct_gap_eV": 1.11, "least_direct_gap_at": "Γ", "band_gap_with_spin_orbit_eV": null}, "structure": {"cell": {"a": 6.407}, "sites": [["Ho", "4a", 0, 0, 0], ["Ni", "4c", 0.25, 0.25, 0.25], ["Bi", "4b", 0.5, 0.5, 0.5]], "relaxed_in": "r²SCAN", "starting_structure": "a calculated one from the Materials Project"}, "ground_state": {"method": "r²SCAN", "program": "our DFT code", "energy_above_hull_meV_per_atom": 0, "band_gap_eV": 0.3, "band_gap_with_spin_orbit_eV": 0.24, "magnetic_order_without_4f_moments": "none"}, "notes_on_the_results": {"notes": ["The gap with spin–orbit coupling isn't calculated, since our PAW files with 4f electrons in the core are only scalar-relativistic. The change that VASP finds in the ground state's gap can't stand in for it, since that gap is closed or may be inverted."]}, "run_times": {"this_property": ["Our DFT code, HSE06 single point (3 atoms, 6×6×6 k-mesh): 9 s on 16 vCPUs (AMD EPYC)."]}}